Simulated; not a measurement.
{"formula": "Rb2LuSi4O10F", "space_group": "P2_1/m", "property": "spin–orbit splittings at the band edges", "method": {"name": "r²SCAN with spin–orbit coupling", "program": "dft", "known_error": "In our tests on 11 semiconductors with no atom heavier than tellurium, r²SCAN's split-off energies were typically 5% under the measured ones (in Carrier and Wei, arXiv:cond-mat/0403409), while its gaps are usually too narrow, and its spin splittings have had only one test against measurement (Sakano et al., arXiv:1205.3005)."}, "notes": ["The bands, and so the gap, were made self-consistent with spin–orbit coupling, with no atom moved.", "The crystal has an inversion, which with time reversal keeps every level twofold, so no band's spins are split.", "r²SCAN puts lutetium's filled 4f level too high, so it may form the valence top here or mix into it, where a real crystal's doesn't.", "Coordinates of k are in the reciprocal axes of the conventional cell.", "The remaining notes are on the crystal's structure and ground state.", "The gap in r²SCAN is typically 20 to 30% too narrow, by our tests."], "structure": {"cell": {"a": 11.683, "b": 8.537, "c": 11.854, "beta": 111.74}, "sites": [["Rb", "2e", 0.0021, 0.25, 0.4698], ["Rb", "2e", 0.0827, 0.25, 0.08], ["Rb", "2e", 0.4641, 0.25, 0.0302], ["Rb", "2e", 0.5551, 0.25, 0.4487], ["Lu", "4f", 0.2938, 0.0034, 0.7098], ["Si", "4f", 0.0172, 0.0688, 0.7542], ["Si", "4f", 0.224, 0.5675, 0.9638], ["Si", "4f", 0.2448, 0.0669, 0.3835], ["Si", "4f", 0.3866, 0.5625, 0.2281], ["O", "2e", 0.2775, 0.25, 0.3664], ["O", "2e", 0.5975, 0.25, 0.7836], ["O", "2e", 0.8183, 0.25, 0.0363], ["O", "2e", 0.9704, 0.25, 0.7466], ["O", "4f", 0.094, 0.0293, 0.8987], ["O", "4f", 0.096, 0.0335, 0.6734], ["O", "4f", 0.1054, 0.0419, 0.2831], ["O", "4f", 0.2563, 0.0239, 0.5166], ["O", "4f", 0.2734, 0.5039, 0.1044], ["O", "4f", 0.3204, 0.5394, 0.9011], ["O", "4f", 0.3418, 0.5345, 0.3424], ["O", "4f", 0.4903, 0.53, 0.7533], ["F", "2e", 0.3212, 0.25, 0.7498], ["F", "2e", 0.732, 0.25, 0.3228]], "relaxed_in": "r²SCAN", "starting_structure": "a measured one from the Crystallography Open Database"}, "values": {"r²SCAN_gap_without_the_coupling_eV": 5.44, "r²SCAN_gap_with_the_coupling_eV": 5.18, "valence_top_at": "near k = (0.17, 0.5, −0.25)", "conduction_bottom_at": "Γ", "valence_spin_splitting_meV": 0, "valence_spin_splitting_coefficient_α_eV_Å": 0, "conduction_spin_splitting_meV": 0, "conduction_spin_splitting_coefficient_α_eV_Å": 0}, "ground_state": {"method": "r²SCAN", "program": "dft", "energy_above_hull_meV_per_atom": 0, "magnetic_order": "none"}, "notes_on_the_results": {"notes": ["Without the coupling, neither edge is a threefold level that lies clear of the other bands, so no split-off energy is given."]}, "run_times": {"this_property": ["r²SCAN+SOC single point with band energies (72 atoms, 12 k-points, with a search for the band edges over many further k-points): 3.5 min on 16 vCPUs (Intel Xeon)."]}}